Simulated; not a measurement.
{"formula": "YHfZn4", "space_group": "Pmmm", "property": "relaxed structure and formation energy", "method": {"name": "r²SCAN", "program": "dft", "known_error": "On alloys and other crystals with few anions or none in our tests, it missed measured formation enthalpies by 0.05 eV per atom and volumes by 1.5% on average. Its competing phases and elements may have used any of our builds. Put on one zero, their energies agreed within 0.13 meV per atom in nine of ten, but about one magnetic run in fifty ended in another state."}, "notes": ["A learned potential took the relaxation's first steps, and DFT finished it. No distortion of lower symmetry was looked for, except any that an order of spins or orbitals brings, so the crystal may be unstable against one.", "The values with spin–orbit coupling rest on a further run, with no atom moved. All the others leave it out.", "The hull is built from a list of measured and predicted phases of these elements, in the same method. Most of those were relaxed by a learned potential and then loosely by DFT, which in a few left the potential's cell as it was.", "In our tests the cohesive energies of 22 transition metals missed by 0.4 eV per atom on average, and a compound carries its elements' errors in proportion.", "The states at the Fermi level are averaged over about 0.1 eV.", "A label such as Zn1 counts that element's sites, in the structure's order.", "The formation energy is relative to hcp Y (ferromagnetic in r²SCAN, unlike the real metal; the moments lower that metal by about 40 meV per Y atom), hcp Hf and hcp Zn.", "Our list of phases has no other structure of this formula, so none was compared."], "structure": {"cell": {"a": 3.293, "b": 4.337, "c": 7.562}, "sites": [["Y", "1a", 0, 0, 0], ["Hf", "1g", 0, 0.5, 0.5], ["Zn", "2s", 0.5, 0, 0.3405], ["Zn", "2t", 0.5, 0.5, 0.1764]], "relaxed_in": "r²SCAN", "before_relaxation": {"source": "a calculated one from the Alexandria database", "space_group": "Pmmm", "cell": {"a": 3.272, "b": 4.413, "c": 7.653}, "sites": [["Y", "1a", 0, 0, 0], ["Hf", "1g", 0, 0.5, 0.5], ["Zn", "2s", 0.5, 0, 0.3401], ["Zn", "2t", 0.5, 0.5, 0.1767]]}}, "values": {"formation_energy_eV_per_atom": -0.322, "energy_above_hull_meV_per_atom": 48, "cohesive_energy_eV_per_atom": 3.05, "band_gap_eV": 0.0, "states_at_fermi_level_per_eV_per_atom": 0.64, "unenhanced_sommerfeld_coefficient_mJ_per_K2_per_mol_of_atoms": 1.5, "density_g_per_cm3": 8.13, "volume_Å3_per_atom": 18.0, "magnetic_order": "none", "formation_energy_with_spin_orbit_eV_per_atom": -0.322, "band_gap_with_spin_orbit_eV": 0.0, "states_at_fermi_level_with_spin_orbit_per_eV_per_atom": 0.63, "dimensions_of_bonding": 3, "is_polar": false, "nearest_neighbours_Å": {"Zn–Zn": 2.41, "Hf–Zn": 2.95, "Y–Zn": 3.03}, "neighbours": {"Y": "12 Zn (8 at 3.03 and 4 at 3.06 Å) and 2 Y at 3.29 Å", "Hf": "12 Zn (4 at 2.95 and 8 at 2.98 Å) and 2 Hf at 3.29 Å", "Zn1": "3 Zn (1 at 2.41 and 2 at 2.50 Å), 4 Hf at 2.98 Å and 2 Y at 3.06 Å", "Zn2": "3 Zn (2 at 2.50 and 1 at 2.67 Å), 2 Hf at 2.95 Å and 4 Y at 3.03 Å"}, "lowest_mixture_of_other_formulas": [{"formula": "HfZn2", "space_group": "Fd-3m", "share_of_atoms": 0.5, "formation_energy_eV_per_atom": -0.288, "structure_is_from": "the Materials Project"}, {"formula": "YZn2", "space_group": "Imma", "share_of_atoms": 0.5, "formation_energy_eV_per_atom": -0.453, "structure_is_by_analogy": true}], "energy_above_that_mixture_meV_per_atom": 48}, "notes_on_the_results": {"notes": ["No lower state came from starting with parallel or opposed spins. The first, coarse run had moments, which died in the relaxation."]}, "run_times": {"relaxation_and_ground_state": ["The learned potential PET-MAD, first guess at the structure, which DFT may not use (6 atoms): 15 s on 4 vCPUs (Intel Xeon).", "r²SCAN single point, 13 runs: from 7 s (6 atoms, 288 k-points, light settings) to 31 s (12 atoms, 144 k-points, spin-polarised, light settings) on 4 vCPUs (AMD EPYC), summing to 3.6 min.", "r²SCAN relaxation, 3 runs (6 atoms): from 11 s (810 k-points, 4 steps) to 15 s (336 k-points, spin-polarised, 5 steps) on 16 vCPUs (AMD EPYC), summing to 41 s.", "r²SCAN single point with band energies (6 atoms, 392 k-points, bands at 338 k-points): 11 s on 16 vCPUs (AMD EPYC).", "r²SCAN single point with density of states (6 atoms, 216 k-points, 1,728-point k-mesh for the density of states): 12 s on 4 vCPUs (AMD EPYC).", "r²SCAN+SOC single point with density of states (6 atoms, 216 k-points, 1,728-point k-mesh for the density of states): 22 s on 16 vCPUs (AMD EPYC).", "Together these used 36 vCPU-minutes."]}}